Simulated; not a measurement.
{"formula": "Sr4Nb2O9", "space_group": "P6_3/m", "property": "point defect", "of": {"defect": "Li on Sr's site", "site": ["Sr", "4f", "1/3", "2/3", 0.1389]}, "method": {"name": "DD-RSH-CAM supercell at one k-point, with the atoms held where r²SCAN left them after a search in PBEsol, and corrected for its size", "program": "VASP 6.6.1, with our DFT code for the band gap and the permittivities, and pydefect 0.10.1 for the correction", "known_error": "Four deep acceptors' levels were 0.4 to 1.2 eV deeper than measured."}, "notes": ["Charges from +1 to −1 were calculated, in a supercell of 90 atoms whose images lie 10.2 Å apart. There, at one mean-value k-point, away from Γ, VASP relaxed ten defect structures with PBEsol, and then, with r²SCAN, the best at each charge that the defect held. A relaxation stops, often at its first step in the second functional, once it is predicted to gain under 4 meV more in the first or 8 meV in the second, and that gain is counted. One that runs out of steps may have up to 50 meV left. The size correction (after Kumagai and Oba) uses a static permittivity of 16.5 to 19.6 by axis. Of three sites it is on the one that is lowest at a charge of −1, by 0.37 and 0.61 eV in PBEsol. Its other charges were started only there, and on another site its levels may differ. Of the five sites that Sr has, only three were calculated.", "VASP then ran DD-RSH-CAM on three of the defect's structures and on the perfect cell, with the atoms held. Those are the states that were stable in r²SCAN or might become so, and the hybrid hasn't tested any other charge. The valence-band top is the perfect cell's highest level, moved by r²SCAN's step from its k-point to the true top, and the gap of 7.1 eV is DD-RSH-CAM's by our DFT code. DD-RSH-CAM's share of exact exchange falls from 100% at short range to 28% at long range, which is the inverse of the crystal's electronic permittivity, and is half way between at 0.3 Å. Where a band edge is made of d levels whose shell isn't full, DD-RSH-CAM's gap can be far too wide: by 1 to 3 eV in the monoxides from MnO to NiO (Liu et al., 2020, J. Phys.: Condens. Matter 32, 015502). In our tests it is 0.7 eV too wide in TiO₂, whose shell is empty, and in LiCoO₂, whose cobalt has no moment, it is 6.5 eV where HSE06 gives 4.2.", "The remaining notes are on the crystal's structure and ground state.", "In a wide-gap oxide of Ti, V, Nb, Ta, Mo or W, the gap in r²SCAN is typically 0 to 15% below the measured edge of absorption, by our tests."], "caution": "Some of these results are doubtful; see the notes after them.", "structure": {"cell": {"a": 5.883, "c": 15.692}, "sites": [["Sr", "2a", 0, 0, 0.25], ["Sr", "2b", 0, 0, 0], ["Sr", "4f", "1/3", "2/3", 0.1389], ["Nb", "4f", "1/3", "2/3", 0.6542], ["O", "6h", 0.448, 0.0374, 0.25], ["O", "12i", 0.0826, 0.3501, 0.6032]], "relaxed_in": "r²SCAN", "starting_structure": "a calculated one from the Materials Project"}, "values": {"host_band_gap_eV": 7.13, "stable_charges": [1, -1], "transition_levels": [{"charges": "+1/-1", "above_valence_band_eV": 2.44, "below_conduction_band_eV": 4.69}]}, "ground_state": {"method": "r²SCAN", "program": "our DFT code", "energy_above_hull_meV_per_atom": 0, "magnetic_order": "none"}, "notes_on_the_results": {"notes": ["As the Fermi level rises through the gap, the defect's charge goes from +1 to −1. (+1/−1) lies 2.44 eV above the valence-band top and 4.69 eV below the conduction-band bottom. It takes more than one electron at once (negative U), and there the charge 0 lies 0.25 eV higher.", "Counting from the valence-band top, the study from r²SCAN's energies, in HSE06's gap of 5.4 eV, has (+1/−1) at 1.17 eV. That puts (+1/−1) 4.25 eV below HSE06's conduction-band bottom.", "At a charge of −1, it has 5 O at 2.10 to 2.52 Å, where Sr had 6 O at 2.46 to 2.60 Å. At a charge of +1, it has 5 O at 2.11 to 2.60 Å, where Sr had 6 O at 2.46 to 2.60 Å, and lies 0.6 Å off the site, and one O atom has moved 1.3 Å towards the defect's site.", "At a charge of +1, DD-RSH-CAM leaves a force of 1.5 eV/Å, net of any in the perfect cell, on an atom, so that state might gain up to some tenths of an eV by relaxing.", "Places off the site weren't searched at a charge of −1, and so small an ion may lie lower at one. This Li has no valence electron left to give once the defect's charge is −1, so at +1 the further holes are on the host's atoms, some of which may have formed a new bond. Only the nearest neighbours are listed, so longer bonds may be left out.", "The remaining notes are on the crystal's structure and ground state.", "The crystal's relaxation began in space group P-1 with 30 atoms in the primitive cell, and ended within 0.03 Å of the higher symmetry of space group P6_3/m."]}, "run_times": {"this_property": ["Our DFT code, r²SCAN DFPT permittivity and Born charges with their ground state (30 atoms, 24 k-points, 32-point k-mesh for the field's response in a reduced basis): 9.1 min on 16 vCPUs (Intel Xeon).", "Our DFT code, RPA@r²SCAN dielectric matrix at one q-point with its ground state (30 atoms, 4 k-points, 1,962 empty bands, 150 eV screening cutoff): 3.0 min on 16 vCPUs (Intel Xeon).", "Our DFT code, DD-RSH-CAM single point (30 atoms, 16 k-points): 2.3 min on 16 vCPUs (AMD EPYC).", "Our DFT code, DD-RSH-CAM's screened stand-in single point with band energies (30 atoms, 16 k-points, bands at 1 k-point): 2.3 min on 16 vCPUs (AMD EPYC).", "Our DFT code, r²SCAN single point, 2 runs (30 atoms): 16 s (24 k-points) and 48 s (112 k-points) on 16 vCPUs (Intel Xeon).", "Our DFT code, HSE06 single point with band energies (30 atoms, 16 k-points, bands at 1 k-point): 4.0 min on 16 vCPUs (Intel Xeon).", "Our DFT code, r²SCAN single point with band energies (30 atoms, 50 k-points, bands at 4 k-points): 13 s on 16 vCPUs (Intel Xeon).", "Our DFT code, r²SCAN DFPT Γ-point phonons, permittivity and Born charges with their ground state (30 atoms, 24 k-points, 32-point k-mesh for the field's response in a reduced basis): 37 min on 16 vCPUs (Intel Xeon).", "pydefect, finite-size charge corrections, 11 runs: 2 to 3 s each on 4 vCPUs (AMD EPYC), summing to 27 s.", "Its runs, timed or not, include those on the perfect crystal, and the semilocal search for the defect's structures."]}}